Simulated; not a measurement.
{"formula": "ScAsO4", "space_group": "I4_1/amd", "property": "point defect", "of": {"defect": "Mo on As's site"}, "method": {"name": "r²SCAN supercell at one k-point, searched from several starting structures in PBEsol, corrected for its size, and set against HSE06's band edges", "program": "VASP 6.6.1, with our DFT code for the band edges and the permittivity, and pydefect 0.10.1 for the correction", "known_error": "Twenty donors' levels were 0.15 eV from measured ones on average, but the seven deeper than 0.1 eV were 0.4 off and the worst 1.4; formation energies were 0.5 eV off for Schottky and Frenkel pairs, nearly all in halides, and a like calculation of neutral oxygen vacancies was 0.8 eV off."}, "notes": ["Charges from +1 to −3 were calculated, in a supercell of 72 atoms whose images lie 9.5 Å apart. There, at one mean-value k-point, away from Γ, VASP relaxed 19 defect structures with PBEsol, and then, with r²SCAN, the best at each charge that the defect held. A relaxation stops, often at its first step in the second functional, once it is predicted to gain under 4 meV more in the first or 8 meV in the second, and that gain is counted. One that runs out of steps may have up to 50 meV left. The size correction (after Kumagai and Oba) uses a static permittivity of 11.9 to 14.4 by axis.", "Where Mo has a partly filled d or f shell, its levels are less sure, since r²SCAN misplaces such a shell.", "The remaining notes are on the crystal's structure and ground state.", "The gap in r²SCAN is typically 20 to 30% too narrow, by our tests."], "caution": "Some of these results are doubtful; see the notes after them.", "structure": {"origin_choice": 2, "cell": {"a": 6.725, "c": 6.119}, "sites": [["Sc", "4a", 0, 0.75, 0.125], ["As", "4b", 0, 0.25, 0.375], ["O", "16h", 0, 0.0631, 0.1918]], "relaxed_in": "r²SCAN", "starting_structure": "a calculated one from the Materials Project"}, "values": {"host_band_gap_eV": 6.0, "stable_charges": null, "transition_levels": [{"charges": "+1/0", "above_valence_band_eV": 4.26, "below_conduction_band_eV": 1.75}, {"charges": "0/-1", "above_valence_band_eV": null, "below_conduction_band_eV": null}, {"charges": "-1/-2", "above_valence_band_eV": null, "below_conduction_band_eV": null}, {"charges": "-2/-3", "above_valence_band_eV": 5.41, "below_conduction_band_eV": 0.59}], "formation_energy_with_fermi_level_at_valence_band_top_eV": {"+1": -2.73, "0": 1.53, "-1": null, "-2": 11.55, "-3": 16.96}, "formation_energy_with_fermi_level_in_mid_gap_eV": 0.28, "growth_for_these_energies": {"favours_the_defect": "most", "chemical_potentials_from_elements_at_0_K_eV": {"Mo": -2.64, "As": -0.14}, "in_equilibrium_with": ["solid Sc₂O₃ from the Materials Project", "solid Sc₃As₅O₁₂ (structure by analogy)", "solid Sc₂Mo₃O₁₂ from the Materials Project"]}, "unpaired_electrons": {"+1": 0, "0": 1, "-1": 0, "-2": 1, "-3": 2}, "capture_of_a_carrier": {"charge_before": 0, "captures": "hole", "zero_phonon_line_eV": 4.26, "relaxation_energy_eV": 1.37, "mean_phonon_energy_meV": 81, "huang_rhys_factor": 17.0, "classical_barrier_to_nonradiative_capture_eV": 1.52, "emission_peak_if_radiative_eV": 2.89, "emission_width_at_300_K_eV": 0.82}}, "ground_state": {"method": "r²SCAN", "program": "our DFT code", "energy_above_hull_meV_per_atom": 0, "magnetic_order": "none"}, "notes_on_the_results": {"notes": ["Aligned by the mean electrostatic potential, HSE06's valence-band top lies 0.81 eV below r²SCAN's, and its conduction-band bottom 0.51 eV above r²SCAN's, whose gap is 4.69 eV with the supercell's settings. Unless it is said below, a deep level stays put while those edges move, so its depth changes by that edge's shift.", "At a charge of +1, it has 4 O at 1.76 Å, where As had 4 O at 1.68 Å. At a charge of 0, with one unpaired electron and 80% of the atoms' spin on one Mo, it has 4 O at 1.82 Å, where As had 4 O at 1.68 Å. At a charge of −2, with one unpaired electron and 78% of the atoms' spin on one Mo, it has 4 O at 1.78 to 1.92 Å, where As had 4 O at 1.68 Å, and lies 0.3 Å off the site. At a charge of −3, with two unpaired electrons and 82% of the atoms' spin on one Mo, it has 4 O at 1.86 to 2.01 Å, where As had 4 O at 1.68 Å, and lies 0.4 Å off the site.", "At a charge of 0 the defect can capture a hole from the valence-band top, which frees 4.26 eV. The atoms then move, by 2.2 amu^½ Å in mass-weighted distance, and give 1.37 eV to phonons, so the emission peaks at 2.89 eV. Of that relaxation, 0.41 eV is the correction for the cell's size, mostly for the ions' polarisation beyond it. The motion and its forces are only those within the cell. By the forces that set off that motion, the phonons' mean energy is 81 meV, and so the Huang–Rhys factor is 17. That makes the band 0.78 eV wide at half its height in the cold, and 0.82 eV at 300 K. The two states' parabolas cross 1.5 eV up, which is the classical barrier to capture without light. Any error in HSE06's gap passes into these energies. Stiff modes rule the phonons' mean energy, so the Huang–Rhys factor is a lower bound. This isn't the light of a transition within Mo's own d or f shells, which wasn't calculated. The hole is taken from its band's edge, though by this method it first traps itself in this crystal, by 0.54 eV, which would lower the zero-phonon line by as much. In our tests in GaN, this method's emission peaks were 0.15 to 0.9 eV too low.", "The closed shell at a charge of −1 came out unstable beside a stable open one, from whose structure it wasn't started. So a lower form or spin of it may have been missed, and its energy and levels aren't settled.", "These numbers aren't settled, and are only for information. The charges that came out stable are +1, 0, −2 and −3. With the Fermi level at the valence-band top, the formation energy came out at 6.87 eV at a charge of −1. Counted from the valence-band top, the runs put the level (0/−2) at 5.01 eV.", "O₂ is taken as no richer than at 1000 K and 1 bar, and all else is at 0 K. With the Fermi level less than 2.73 eV above the valence-band top, or less than 0.35 eV below the conduction-band bottom, its energy is below zero, so it would form until it had pushed the Fermi level back.", "By this method, the last electron at a charge of −3 is bound hardly more deeply, if at all, than one that traps itself in the perfect crystal, which gains 0.73 eV with its self-interaction avoided. So it may belong or pass to the host, and that charge may not be stable. Its structure at a charge of −1 isn't described here, and may differ by bonds that are broken or made. Each charge's spin was chosen at a k-point that splits degenerate levels, and in PBEsol unless another came close there, so a higher one may be the true one. Only the nearest neighbours are listed, so longer bonds may be left out. HSE06 often makes so wide a gap too narrow, by a few tenths of an eV or, in the widest, by over 2 eV, so levels may lie further from one edge or both than is given, and one just inside the true gap may be missed. The edges' error also passes into the formation energies of charged states, and of those with a shallow or localised carrier."]}, "run_times": {"this_property": ["Our DFT code, r²SCAN single point (12 atoms, 4×4×4 k-mesh): 9 s on 4 vCPUs (Intel Xeon Platinum 8488C).", "Our DFT code, HSE06 single point with band energies (12 atoms, 32 k-points, bands at 1 k-point): 15 s on 16 vCPUs (AMD EPYC).", "Our DFT code, r²SCAN single point with band energies (12 atoms, 5×5×5 k-mesh, bands at 4 k-points): 7 s on 4 vCPUs (AMD EPYC).", "Our DFT code, r²SCAN DFPT Γ-point phonons, permittivity and Born charges with their ground state (12 atoms, 4×4×4 k-mesh, further k-points of its own for the field's response): 42 s on 4 vCPUs (Intel Xeon 6975P-C).", "pydefect, finite-size charge corrections, 22 runs: 2 to 3 s each on 4 vCPUs, summing to 48 s.", "Its runs, timed or not, include those on the perfect crystal, and any on an element, but not those behind its hull of competing phases."]}}